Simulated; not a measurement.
{"formula": "VRhO3", "space_group": "R-3c", "property": "random alloy", "of": {"alloy": "(V1-xRhx)2O3", "x": 0.5}, "method": {"name": "r²SCAN+U (U = 1 eV on V) on a special quasirandom cell of 60 atoms, at 0 K and without the entropy of mixing; the gap is HSE06's without spin–orbit coupling, from that cell's highest filled level to its lowest empty one", "program": "The DFT code, and icet 4.0 for the arrangement", "known_error": "In our tests on seven magnetic oxides of Ti or V, HSE06's gap was 0.9 to 2.2 eV wider than the measured one."}, "notes": ["The gap is that of one small arrangement, whose outermost levels may lie on a few atoms, so it can differ in a larger cell.", "r²SCAN+U can choose the wrong magnetic order for an end member, or give one to a crystal that really has none.", "The distances are means over each shared site's 6 nearest atoms.", "The formation energy is relative to V's fitted energy, fcc Rh and O₂'s fitted energy."], "values": {"band_gap_eV": 2.25, "mixing_energy_meV_per_atom": 3.3, "interaction_parameter_eV_per_shared_site": 0.033, "formation_energy_eV_per_atom": -1.743, "net_spin_moment_μB_per_atom": null, "mean_sizes_of_spin_moments_in_atomic_spheres_μB": {"V": 1.47}, "density_g_per_cm3": 6.48, "volume_Å3_per_atom": 10.35, "volume_above_vegards_law_percent": -0.1, "mean_nearest_neighbour_distances_Å": {"V–O": 2.03, "Rh–O": 2.05}}, "structure": {"cell": {"a": 5.078, "c": 13.905}, "sites": [[{"V": 0.5, "Rh": 0.5}, "12c", 0, 0, 0.1527], ["O", "18e", 0.3079, 0, 0.25]], "relaxed_in": "r²SCAN+U", "starting_structure": "one between the relaxed V2O3 and Rh2O3, both begun in the structure of V2O3, which is a measured one from the Crystallography Open Database"}, "ground_state": {"method": "r²SCAN+U", "program": "dft", "energy_above_hull_meV_per_atom": 68}, "notes_on_the_results": {"notes": ["Among measured and predicted phases the hull is of RhVO4 (Cmcm), VO2 (P2_1/c) and Rh, and lies 65 meV per atom below the end members in this structure, from which the mixing energy is taken.", "The cell's spins were started in the antiferromagnetic order that was found for V2O3, with its ions' orbitals filled as in the end members. No other start was tried, so a lower state may exist, and a real alloy's spins may be disordered. The mixing energy is taken from each end member's own lowest state, which for Rh2O3 has no moments.", "The cell's net moment of 0.07 μB per atom doesn't count as a value, since it depends on how this one arrangement shares the atoms between the two directions of spin.", "The structure is the supercell's average, in V2O3's symmetry, and the atoms lie up to 0.09 Å from its sites. A learned potential took the relaxation's first steps, and DFT finished it."]}, "run_times": {"this_property": ["r²SCAN+U single point, 13 runs: from 5 s (10 atoms, 320 k-points, light settings) to 16 s (10 atoms, 108 k-points, spin-polarised) on 4 vCPUs, summing to 2.4 min.", "r²SCAN+U single point, 12 runs (spin-polarised): from 6 s (20 atoms, 200 k-points, light settings) to 26 s (20 atoms, 160 k-points, light settings) on 16 vCPUs, summing to 2.5 min.", "r²SCAN+U search for the lowest filling of the orbitals, 3 runs (spin-polarised, light settings): from 11 s (20 atoms, 18 k-points) to 63 s (10 atoms, 3×3×3 k-mesh) on 4 vCPUs, summing to 97 s.", "r²SCAN+U relaxation (10 atoms, 432 k-points, spin-polarised, 5 steps): 16 s on 4 vCPUs (Intel Xeon 6975P-C).", "r²SCAN+U relaxation, 4 runs (spin-polarised): from 18 s (20 atoms, 90 k-points, 10 steps) to 31 s (20 atoms, 90 k-points, 12 steps) on 16 vCPUs (AMD EPYC), summing to 98 s.", "r²SCAN+U single point with band energies, 5 runs (20 atoms, 200 k-points, spin-polarised): from 7 s (bands at 8 k-points) to 27 s (bands at 198 k-points) on 16 vCPUs (AMD EPYC), summing to 78 s.", "The learned potential PET-MAD, first guess at the structure, which DFT may not use (20 atoms): 9 s on 4 vCPUs (AMD EPYC).", "r²SCAN single point, 3 runs: from 18 s (10 atoms, 384 k-points) to 34 s (20 atoms, 60 k-points, spin-polarised) on 4 vCPUs (Intel Xeon), summing to 83 s.", "r²SCAN single point, 3 runs (20 atoms): from 10 s (192 k-points) to 13 s (200 k-points) on 16 vCPUs (Intel Xeon), summing to 35 s.", "r²SCAN relaxation, 2 runs (20 atoms): 6 s (48 k-points, 2 steps) and 11 s (90 k-points, 6 steps) on 16 vCPUs (Intel Xeon).", "r²SCAN relaxation (20 atoms, 36 k-points, 7 steps): 26 s on 4 vCPUs (Intel Xeon).", "r²SCAN single point with band energies (10 atoms, 384 k-points, bands at 340 k-points): 12 s on 16 vCPUs (Intel Xeon).", "r²SCAN single point with band energies, 2 runs (10 atoms, 384 k-points): 18 s (bands at 34 k-points) and 24 s (bands at 62 k-points) on 4 vCPUs (Intel Xeon).", "The learned potential PET-OMat, relaxations of the shaken end members, with the choice of their supercell (60 atoms): 24 s on 4 vCPUs (AMD EPYC).", "icet and the learned potential PET-OMat, search for a special quasirandom structure, and its relaxation to start DFT from (60 atoms): 38 s on 4 vCPUs (AMD EPYC).", "r²SCAN+U relaxation, unconverged (60 atoms, 36 k-points, spin-polarised, 6 steps): 11 min on 16 vCPUs (AMD EPYC).", "r²SCAN+U relaxation (60 atoms, 36 k-points, spin-polarised, 7 steps): 7.8 min on 16 vCPUs (Intel Xeon).", "r²SCAN+U single point (60 atoms, 75 k-points, spin-polarised): 8.3 min on 16 vCPUs (Intel Xeon).", "r²SCAN+U single point with band energies, 3 runs (60 atoms, 75 k-points, spin-polarised): from 8.5 min (bands at 30 k-points) to 14 min (bands at 60 k-points) on 16 vCPUs (Intel Xeon), summing to 34 min.", "HSE06 single point with band energies (60 atoms, 12 k-points, bands at 4 k-points, spin-polarised): 6.9 min on 32 vCPUs (Intel Xeon).", "Together these used 22 vCPU-hours.", "Its runs, timed or not, include those on its pure end members."]}}